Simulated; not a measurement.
{"formula": "Mg5NiPd6", "space_group": "Immm", "property": "electric field gradients and quadrupole couplings", "method": {"name": "r²SCAN", "program": "our DFT code", "known_error": "In our tests on 74 crystals, none a known magnet or with a U, 83 quadrupole couplings lay typically 10% from the measured ones, but small ones can be far off, and in four salts with nearly degenerate d orbitals Fe's Mössbauer splittings were mostly 1.6 to 3 times too large."}, "notes": ["The gradients are for atoms at rest. Vzz is the tensor's principal value of largest size. A coupling is the size of eQVzz/h, for the isotope's tabulated quadrupole moment Q (Stone, IAEA, INDC(NDS)-0833, 2021). A site's number counts its element's sites in the structure's order.", "The gradient at Ni is less sure than the known error says. In our repeats of gradients over 0.3 × 10²¹ V/m² that passed our other checks, our DFT code's and VASP's sizes differed by over a quarter at 17 of 48 sites of Ni and 12 of 44 of Ir, against 4% of all others.", "The gradients are those of the magnetic state, whose order, uneven filling of the orbitals or slight distortion can give a site a gradient or an asymmetry that the structure's symmetry forbids. Where it makes a site's atoms differ, the largest is given. An NQR line leaves out the hyperfine field of that order, which would split it.", "The remaining notes are on the crystal's structure and ground state.", "r²SCAN can give a metal moments that are too large, or that the real one lacks, and can choose the wrong order."], "caution": "Some of these results are doubtful; see the notes after them.", "values": {"sites": {"Mg1": {"Vzz_1e21_V_per_m2": 0.13, "asymmetry": 0.14, "Vzz_axis": "along b", "isotope": "25Mg", "quadrupole_coupling_size_MHz": 0.641, "highest_NQR_line_MHz": 0.192}, "Mg2": {"Vzz_1e21_V_per_m2": 0.14, "asymmetry": 0.54, "Vzz_axis": "along b", "isotope": "25Mg", "quadrupole_coupling_size_MHz": 0.694, "highest_NQR_line_MHz": 0.198}, "Mg3": {"Vzz_1e21_V_per_m2": 0.16, "asymmetry": 0.4, "Vzz_axis": "along b", "isotope": "25Mg", "quadrupole_coupling_size_MHz": 0.773, "highest_NQR_line_MHz": 0.225}, "Ni": {"Vzz_1e21_V_per_m2": 2.75, "asymmetry": 0.0, "isotope": "61Ni", "quadrupole_coupling_size_MHz": 10.8, "highest_NQR_line_MHz": 5.38}, "Pd1": {"Vzz_1e21_V_per_m2": 3.1, "asymmetry": 0.6, "isotope": "105Pd", "quadrupole_coupling_size_MHz": 49.5, "highest_NQR_line_MHz": 14.0}, "Pd2": {"Vzz_1e21_V_per_m2": -3.05, "asymmetry": 0.34, "isotope": "105Pd", "quadrupole_coupling_size_MHz": 48.7, "highest_NQR_line_MHz": 14.3}}}, "structure": {"cell": {"a": 4.452, "b": 6.086, "c": 13.361}, "sites": [["Mg", "2a", 0, 0, 0], ["Mg", "4i", 0, 0, 0.3338], ["Mg", "4j", 0.5, 0, 0.1658], ["Ni", "2d", 0.5, 0, 0.5], ["Pd", "4h", 0, 0.2401, 0.5], ["Pd", "8l", 0, 0.2542, 0.164]], "relaxed_in": "r²SCAN", "starting_structure": "a calculated one from the Alexandria database"}, "ground_state": {"method": "r²SCAN", "program": "our DFT code", "energy_above_hull_meV_per_atom": 39, "magnetic_order": "ferromagnetic", "kind_of_order_is_decided_in_this_method": false}, "notes_on_the_results": {"notes": ["The gradient at Pd1 and Pd2 is what is left of large parts that cancel. In our repeats of gradients over 0.3 × 10²¹ V/m² that passed our other checks, our DFT code's and VASP's sizes differed by over a quarter at 3 of 36 sites of Pd and 12 of 55 of Pt.", "At Ni, Pd1 and Pd2, a coarser mesh of k-points may change the gradient by up to a quarter, or by 0.04 × 10²¹ V/m² where it is small.", "The remaining notes are on the crystal's structure and ground state.", "Started from a learned potential's guess instead, DFT relaxes the crystal into another form, with space group Immm and 15.11 Å³ per atom, which is 3 meV per atom lower.", "The magnetic order is undecided, since the lowest states are too close to rank with confidence."]}, "run_times": {"this_property": ["Our DFT code, r²SCAN single point with electric field gradients, 2 runs (12 atoms, spin-polarised): 41 s (480 k-points) and 1.8 min (1,125 k-points) on 16 vCPUs."]}}